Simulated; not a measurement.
{"title": "Ge dissolved in WSi₂", "series": ["Ge in silicides, between the sites", "Ge in silicides, on a metal's site", "Ge in silicides, on a non-metal's site", "Guests in WSi₂, between the sites", "Guests in WSi₂, on the Si site", "Guests in WSi₂, on the W site"], "method": "Plane-wave PAW DFT in our DFT code, in a neutral periodic cell of the ideal crystal, of fixed size, at 0 K, with no zero-point energy or spin–orbit coupling. The learned potential PET-OMat-S 1.0 proposed starting structures, and gives none of the values. r²SCAN relaxed them with quicker settings: a 2×2×2 k-mesh, a smearing of 0.2 eV, coarser grids, larger cores for a host's late metals, and plane waves that fade out around 390 eV. r²SCAN's energies are single points at those structures, on a 5×5×5 mesh (interpolated from a coarser one) with that cutoff at 390 eV and a search for lower electronic and magnetic states, and are extrapolated from a smearing of 0.1 eV to none. PBEsol, RPBE and optB86b-vdW gave single points on the coarse mesh, with spin only where r²SCAN has moments and with those structures stretched to each one's own lattice, and take r²SCAN's correction for the mesh.", "definitions": "A solution energy is that of putting one guest atom in the crystal, and is positive where that costs energy. The guest comes from diamond-cubic Ge. A removed host atom goes to a reservoir at either of two limits. Each is where the host meets that pure element (body-centred cubic W; diamond-cubic Si) or, if that comes first, where the other element's vacancies cost nothing. Each method has its own limits, which are named as in r²SCAN. These are outer bounds, which ignore antisites, the host's other compounds and any that the guest would form. A relaxation volume is by how much the defect would swell the crystal at a fixed shape (which the bulk modulus also assumes), from the cell's pressure. The strain energy is roughly what that swelling would take off the solution energy, and hasn't been taken off. A route's highest saddle includes the making of any vacancy, and so is its activation energy in equilibrium, along its easiest direction. Routes and sites that aren't listed aren't compared, and may be lower.", "known_errors": "These solution energies haven't been checked against measurements. Interstitials' barriers in compounds haven't been checked against measurements. In compounds, activation energies were on average 51% off the measured ones, and 9 of 10 were too high. That misses our mark for the values. In tests, a final mesh 1.6 times as dense moved 9 solution energies by 0.03 eV on average (0.9% of their size, and 0.06 eV at most). Cells of twice the size moved 15 solution energies by 0.05 eV on average (1.4% of their size, and 0.19 eV at most). VASP in our DFT code's place moved 9 solution energies by 0.01 eV on average (0.3% of their size, and 0.03 eV at most).", "doubts": ["Some of these results are doubtful; see the notes after them."], "host": {"name": "WSi₂", "structure": "tetragonal MoSi₂ type", "space_group": "I4/mmm (139)", "r²SCAN lattice constants, Å": [3.212, 3.212, 7.804], "r²SCAN bulk modulus, GPa": 234, "supercell": "192 sites, at least 15.03 Å from their images", "formation energy, eV per atom": {"r²SCAN": -0.31, "PBEsol": -0.45, "RPBE": -0.3, "optB86b-vdW": -0.31}, "r²SCAN mean Bader charges, e": {"W": 0.09, "Si": -0.04}, "r²SCAN chemical potentials, in eV from the pure elements'": {"W-rich": {"W": 0.0, "Si": -0.47}, "Si-rich": {"W": -0.94, "Si": 0.0}}}, "sites": {"on the W site": {"solution energy, eV": {"against pure W": {"r²SCAN": 6.03, "PBEsol": 5.24, "RPBE": 5.14, "optB86b-vdW": 5.14}, "W-rich": {"r²SCAN": 6.03, "PBEsol": 5.24, "RPBE": 5.14, "optB86b-vdW": 5.14}, "Si-rich": {"r²SCAN": 5.1, "PBEsol": 3.9, "RPBE": 4.23, "optB86b-vdW": 4.22}}, "agreement": "r²SCAN, PBEsol, RPBE and optB86b-vdW put its value against pure W from 5.14 to 6.03 eV, a spread of 15% of r²SCAN's value.", "in r²SCAN": {"guest's nearest atoms' distances, Å": {"Si": [2.68, 2.68, 2.68, 2.68, 2.7, 2.7, 2.71, 2.71, 2.73, 2.73], "W": [3.16, 3.18, 3.22, 3.24]}, "guest's Bader charge, e": 0.02, "guest's Bader volume, Å³": 14.5, "guest's moment, μB": 0.0, "relaxation volume, Å³": 7.7, "those distances in the perfect crystal, Å": {"Si": [2.61, 2.61, 2.61, 2.61, 2.61, 2.61, 2.61, 2.61, 2.61, 2.61], "W": [3.21, 3.21, 3.21, 3.21]}, "guest's distance from the site, Å": 0.04, "largest move of a host atom, Å": 0.11, "strain energy of the fixed cell, eV": 0.02, "atoms around the guest (x y z from it, Å)": "Si 0.03 0.02 2.68; Si 0.03 0.02 -2.68; Si -1.65 -1.67 1.30; Si -1.65 -1.67 -1.30; Si -1.64 1.70 -1.30; Si -1.64 1.70 1.30; Si 1.71 -1.66 -1.29; Si 1.71 -1.66 1.29; Si 1.71 1.69 -1.29; Si 1.71 1.69 1.29; W -3.16 0.02 0.00; W 0.03 -3.18 0.00; W 0.03 3.22 0.00; W 3.24 0.02 0.00"}}, "on the Si site": {"solution energy, eV": {"against pure Si": {"r²SCAN": 0.8, "PBEsol": 0.76, "RPBE": 0.79, "optB86b-vdW": 0.69}, "W-rich": {"r²SCAN": 0.34, "PBEsol": 0.09, "RPBE": 0.33, "optB86b-vdW": 0.23}, "Si-rich": {"r²SCAN": 0.8, "PBEsol": 0.76, "RPBE": 0.79, "optB86b-vdW": 0.69}}, "agreement": "r²SCAN, PBEsol, RPBE and optB86b-vdW put its value against pure Si from 0.69 to 0.80 eV, a spread of 14% of r²SCAN's value.", "in r²SCAN": {"guest's nearest atoms' distances, Å": {"Si": [2.61, 2.65, 2.65, 2.65, 2.65, 3.21, 3.21, 3.21, 3.22], "W": [2.62, 2.64, 2.64, 2.64, 2.64]}, "guest's Bader charge, e": -0.19, "guest's Bader volume, Å³": 13.5, "guest's moment, μB": 0.0, "relaxation volume, Å³": 2.4, "those distances in the perfect crystal, Å": {"Si": [2.58, 2.63, 2.63, 2.63, 2.63, 3.21, 3.21, 3.21, 3.21], "W": [2.61, 2.61, 2.61, 2.61, 2.61]}, "guest's distance from the site, Å": 0.02, "largest move of a host atom, Å": 0.03, "strain energy of the fixed cell, eV": 0.0, "atoms around the guest (x y z from it, Å)": "Si 0.00 0.00 2.61; W 0.00 0.00 -2.62; W 1.62 1.62 1.31; W 1.62 -1.62 1.31; W -1.62 -1.62 1.31; W -1.62 1.62 1.31; Si 1.62 1.63 -1.32; Si 1.62 -1.63 -1.32; Si -1.63 -1.62 -1.32; Si -1.63 1.62 -1.32; Si 3.21 0.00 0.02; Si 0.00 3.21 0.02; Si 0.00 -3.21 0.02; Si -3.22 0.00 0.02"}}, "added, as an interstitial": {"solution energy, eV": {"r²SCAN": 7.02, "PBEsol": 6.78, "RPBE": 6.67, "optB86b-vdW": 6.58}, "agreement": "r²SCAN, PBEsol, RPBE and optB86b-vdW put it from 6.58 to 7.02 eV, a spread of 6% of r²SCAN's value.", "in r²SCAN": {"form": "The guest is on a site of Si, 0.0 Å from its centre. An atom of Si (3.6 Å from the guest) lies off the sites, 2.18 Å from an atom of Si.", "guest's nearest atoms' distances, Å": {"W": [2.63, 2.67, 2.67, 2.67, 2.67], "Si": [2.63, 2.66, 2.66, 2.67, 2.67, 3.22, 3.22, 3.23, 3.24]}, "guest's moment, μB": 0.0, "relaxation volume, Å³": 21.4, "atoms around the guest (x y z from it, Å)": "W 0.00 0.00 -2.63; Si 0.00 -0.50 2.58; Si 1.63 1.63 -1.34; Si -1.63 1.63 -1.34; W 1.64 1.63 1.32; W -1.64 1.63 1.32; Si 1.63 -1.63 -1.34; Si -1.63 -1.63 -1.34; W 1.66 -1.66 1.28; W -1.66 -1.66 1.28; Si 3.22 0.00 0.00; Si -3.22 0.00 0.00; Si 0.00 3.23 0.00; Si 0.00 -3.24 -0.01", "strain energy of the fixed cell, eV": 0.13}}}, "compared": {"W-rich": {"lowest of these sites": {"r²SCAN": "Si site", "PBEsol": "Si site", "RPBE": "Si site", "optB86b-vdW": "Si site"}, "each route's highest saddle over the guest on its lowest site, eV": {"as an interstitial": {"r²SCAN": 9.21, "PBEsol": 8.94, "RPBE": 8.42, "optB86b-vdW": 8.45}, "by Si vacancies": {"PBEsol": 2.25, "RPBE": 1.89, "optB86b-vdW": 2.02}}, "lowest of these routes": {"r²SCAN": "by Si vacancies", "PBEsol": "by Si vacancies", "RPBE": "by Si vacancies", "optB86b-vdW": "by Si vacancies"}}, "Si-rich": {"lowest of these sites": {"r²SCAN": "Si site", "PBEsol": "Si site", "RPBE": "Si site", "optB86b-vdW": "Si site"}, "each route's highest saddle over the guest on its lowest site, eV": {"as an interstitial": {"r²SCAN": 8.74, "PBEsol": 8.27, "RPBE": 7.97, "optB86b-vdW": 7.99}, "by Si vacancies": {"r²SCAN": 2.61, "PBEsol": 2.92, "RPBE": 2.35, "optB86b-vdW": 2.48}}, "lowest of these routes": {"r²SCAN": "by Si vacancies", "PBEsol": "by Si vacancies", "RPBE": "by Si vacancies", "optB86b-vdW": "by Si vacancies"}}}, "notes_on_the_results": {"doubts": ["The route as an interstitial has doubts, which its own record lists.", "The route by Si vacancies has doubts, which its own record lists."]}, "run_times": ["r²SCAN relaxation of the perfect supercell, in our DFT code (192 atoms): 130 s on 16 vCPUs (AMD EPYC).", "r²SCAN single points at the full cutoff, on the fine mesh with a search for lower electronic states, and on the coarse mesh, in our DFT code, 6 runs (192 to 193 atoms): 514 to 2,360 s each on 32 vCPUs (AMD EPYC, Intel Xeon).", "single points in PBEsol, RPBE, optB86b-vdW, in our DFT code, 4 runs (192 to 193 atoms): 189 to 1,036 s each on 8 vCPUs (AMD EPYC, AMD EPYC 9755).", "relaxations of a reference crystal or molecule in each functional, in our DFT code, 8 runs (1 to 8 atoms): 4 to 53 s each on 8 vCPUs (AMD EPYC).", "a search for single sites' forms with the learned potential PET-OMat-S 1.0, which only proposes structures, 2 runs (192 atoms): 68 to 90 s each on 4 vCPUs (AMD EPYC).", "r²SCAN relaxations of one site, in our DFT code, 2 runs (192 atoms): 106 to 169 s each on 8 vCPUs (AMD EPYC).", "a search for forms and paths with the learned potential PET-OMat-S 1.0, which only proposes structures, 2 runs (193 atoms): 940 to 1,131 s each on 8 vCPUs (AMD EPYC, Intel Xeon).", "a stretch of the search for the lowest path, which is many r²SCAN relaxations and elastic bands, in our DFT code, 7 runs (193 atoms): 2,227 to 13,956 s each on 16 vCPUs (AMD EPYC, Intel Xeon)."]}